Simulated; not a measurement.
{"formula": "Fe3Ga", "space_group": "Immm", "property": "magnetic moments under pressure", "method": {"name": "r²SCAN, from cells of slightly less and more volume with the shape and atoms relaxed, at 0 K", "program": "dft", "known_error": "In our tests of r²SCAN on three strongly magnetic metals, the net moment's fall with pressure was within 12% of the measured one in two of them, but three times too small in YFe₂, and in 29 crystals whose d ln m/d ln V was 1 or more, another meta-GGA found no magnetic order in half, and typically differed by a factor of two in the rest."}, "notes": ["The remaining notes are on the crystal's structure and ground state.", "r²SCAN puts the magnetic metals Cr, Fe and Co too low in energy beside many of their compounds, so one that has been made can seem unstable, most of all where that element is among its competing phases.", "r²SCAN can give a metal moments that are too large, or that the real one lacks, and can choose the wrong order."], "values": {"log_moment_slope_with_log_volume": 0.64, "hydrostatic_bulk_modulus_GPa": 158}, "structure": {"cell": {"a": 3.074, "b": 4.026, "c": 7.906}, "sites": [["Fe", "2a", 0, 0, 0], ["Fe", "4j", 0.5, 0, 0.2421], ["Ga", "2c", 0.5, 0.5, 0]], "relaxed_in": "r²SCAN", "starting_structure": "a calculated one from the Alexandria database"}, "ground_state": {"method": "r²SCAN", "program": "dft", "energy_above_hull_meV_per_atom": 25, "magnetic_order": "ferromagnetic"}, "notes_on_the_results": {"notes": ["With 2% less and more volume (steps of 0.02 in ln V), and the shape and atoms relaxed, in the same magnetic order, the pressure changes by +3.32 and −3.00 GPa, which is a bulk modulus of 158 GPa. Each 1% of volume changes a by 0.38%, b by 0.30% and c by 0.32%.", "The integral of the spin density's size, which is 2.17 μB per atom, changes by −1.27% when squeezed and by +1.29% when stretched, so d ln m/d ln V is 0.64. The net moment changes by −0.083 and +0.086 μB per formula unit.", "The remaining notes are on the crystal's structure and ground state.", "The crystal lies 25 meV per atom above another structure of this formula, a measured one (COD 1525358) in space group Pm-3m."]}, "run_times": {"this_property": ["r²SCAN relaxation in a fixed cell, 8 runs (4 atoms, 4,320 k-points, spin-polarised): from 10 s (1 step) to 19 s (3 steps) on 16 vCPUs (AMD EPYC), summing to 1.8 min."]}}